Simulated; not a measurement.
{"formula": "C13H11NO5", "space_group": "P-1", "property": "band gap under pressure", "method": {"name": "r²SCAN+rVV10, from cells of slightly less and more volume with the shape and atoms relaxed, at 0 K", "program": "dft", "known_error": "In our tests of r²SCAN on nine mostly stiff crystals without moments, the gap's dE/d ln V was on average 1.0 eV from the measured one and its dE/dP 7 meV per GPa, though a soft crystal's error per GPa can be many times that."}, "notes": ["Its molecules, chains or layers are only weakly bound to one another, so the modulus, and any slope per GPa, is rough.", "The remaining notes are on the crystal's structure and ground state.", "In a crystal of molecules, the gap in r²SCAN+rVV10 was typically 35 to 45% narrower than by G₀W₀ in our tests."], "structure": {"cell": {"a": 7.067, "b": 7.416, "c": 11.46, "alpha": 74.69, "beta": 78.04, "gamma": 89.45}, "sites": [["C", "2i", 0.0193, 0.2571, 0.1514], ["C", "2i", 0.0317, 0.2791, 0.7091], ["C", "2i", 0.0732, 0.7735, 0.0691], ["C", "2i", 0.1103, 0.7767, 0.1849], ["C", "2i", 0.1153, 0.2857, 0.9338], ["C", "2i", 0.1681, 0.8017, 0.8511], ["C", "2i", 0.1639, 0.2988, 0.0452], ["C", "2i", 0.2152, 0.8195, 0.9581], ["C", "2i", 0.2143, 0.3372, 0.7172], ["C", "2i", 0.281, 0.8305, 0.485], ["C", "2i", 0.2949, 0.0355, 0.465], ["C", "2i", 0.3393, 0.1565, 0.3531], ["C", "2i", 0.3564, 0.3624, 0.335], ["H", "2i", 0.0057, 0.2842, 0.6186], ["H", "2i", 0.0474, 0.271, 0.238], ["H", "2i", 0.2538, 0.8193, 0.19], ["H", "2i", 0.2754, 0.8314, 0.7651], ["H", "2i", 0.2625, 0.0847, 0.5477], ["H", "2i", 0.3296, 0.3856, 0.6367], ["H", "2i", 0.3606, 0.861, 0.9603], ["H", "2i", 0.3417, 0.6279, 0.4064], ["H", "2i", 0.3859, 0.3904, 0.8269], ["H", "2i", 0.3663, 0.3898, 0.1124], ["H", "2i", 0.3694, 0.1066, 0.2706], ["O", "2i", 0.2035, 0.7269, 0.5855], ["O", "2i", 0.3322, 0.4233, 0.4292], ["O", "2i", 0.3564, 0.7733, 0.3865], ["O", "2i", 0.3472, 0.3518, 0.037], ["O", "2i", 0.3991, 0.464, 0.2241], ["N", "2i", 0.2512, 0.3373, 0.826]], "relaxed_in": "r²SCAN+rVV10", "starting_structure": "a measured one from the Crystallography Open Database"}, "values": {"gap_slope_with_pressure_meV_per_GPa": -191, "gap_slope_with_log_volume_eV": 2.46, "least_direct_gap_slope_with_log_volume_eV": 2.66, "hydrostatic_bulk_modulus_GPa": 12.9}, "ground_state": {"method": "r²SCAN+rVV10", "program": "dft", "energy_above_hull_meV_per_atom": 205, "band_gap_eV": 2.24, "magnetic_order": "none"}, "notes_on_the_results": {"notes": ["With 2% less and more volume (steps of 0.02 in ln V), and the shape and atoms relaxed, the pressure changes by +0.27 and −0.24 GPa, which is a bulk modulus of 12.9 GPa. Each 1% of volume changes a by 0.66%, b by 0.08% and c by 0.06%, and the angles too.", "The r²SCAN+rVV10 gap changes by −52 meV when squeezed and by +47 meV when stretched, so dE/d ln V is 2.46 eV and dE/dP is −191.0 meV per GPa.", "The least direct gap changes by −55 meV when squeezed and by +51 meV when stretched, so its dE/d ln V is 2.66 eV and its dE/dP is −206.4 meV per GPa.", "The remaining notes are on the crystal's structure and ground state.", "Its volume ends 5% smaller than in the measured structure from which it began. The calculation leaves out thermal and zero-point expansion."]}, "run_times": {"this_property": ["r²SCAN+rVV10 relaxation in a fixed cell, 11 runs (60 atoms, 72 k-points): from 34 s (1 step) to 3.2 min (10 steps) on 16 vCPUs (Intel Xeon), summing to 23 min.", "r²SCAN+rVV10 single point with band energies, 3 runs (60 atoms, bands at 62 k-points): from 19 s (20 k-points) to 49 s (18 k-points) on 16 vCPUs (Intel Xeon), summing to 1.9 min.", "Together these used 6.6 vCPU-hours."]}}